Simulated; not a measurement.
{"formula": "WNiRu2", "space_group": "P4/mmm", "property": "relaxed structure and formation energy", "method": {"name": "r²SCAN", "program": "dft", "known_error": "On alloys and other crystals with few anions or none in our tests, it missed measured formation enthalpies by 0.05 eV per atom and volumes by 1.5% on average. Its competing phases and elements may have used any of our builds. Put on one zero, their energies agreed within 0.13 meV per atom in nine of ten, but about one magnetic run in fifty ended in another state."}, "notes": ["A learned potential took the relaxation's first steps, and DFT finished it. No distortion of lower symmetry was looked for, except any that an order of spins or orbitals brings, so the crystal may be unstable against one.", "The values with spin–orbit coupling rest on a further run, with no atom moved. All the others leave it out.", "The hull is built from a list of measured and predicted phases of these elements, in the same method. Most of those were relaxed by a learned potential and then loosely by DFT, which in a few left the potential's cell as it was.", "In our tests the cohesive energies of 22 transition metals missed by 0.4 eV per atom on average, and a compound carries its elements' errors in proportion.", "The states at the Fermi level are averaged over about 0.1 eV.", "The formation energy is relative to bcc W, ferromagnetic fcc Ni and hcp Ru.", "Our list of phases has no other structure of this formula, so none was compared."], "values": {"formation_energy_eV_per_atom": -0.028, "energy_above_hull_meV_per_atom": 29, "cohesive_energy_eV_per_atom": 6.33, "band_gap_eV": 0.0, "states_at_fermi_level_per_eV_per_atom": 0.49, "unenhanced_sommerfeld_coefficient_mJ_per_K2_per_mol_of_atoms": 1.16, "density_g_per_cm3": 13.89, "volume_Å3_per_atom": 13.29, "magnetic_order": "none", "formation_energy_with_spin_orbit_eV_per_atom": -0.023, "band_gap_with_spin_orbit_eV": 0.0, "states_at_fermi_level_with_spin_orbit_per_eV_per_atom": 0.49, "dimensions_of_bonding": 3, "is_polar": false, "nearest_neighbours_Å": {"Ni–Ru": 2.64, "W–Ru": 2.64}, "neighbours": {"W": "8 Ru at 2.64 Å and 4 Ni at 2.70 Å [cuboctahedron]", "Ni": "8 Ru at 2.64 Å and 4 W at 2.70 Å [cuboctahedron]", "Ru": "4 W at 2.64 Å, 4 Ni at 2.64 Å and 4 Ru at 2.70 Å [cuboctahedron]"}, "shortest_distances_of_other_pairs_Å": {"W–W": 3.64, "Ni–Ni": 3.64}, "lowest_mixture_of_other_formulas": [{"formula": "WRu3", "space_group": "P6_3/mmc", "share_of_atoms": 0.667, "formation_energy_eV_per_atom": -0.051, "structure_is_from": "the Materials Project"}, {"formula": "WNi3", "space_group": "Pmmn", "share_of_atoms": 0.333, "formation_energy_eV_per_atom": -0.068, "structure_is_by_analogy": true}], "energy_above_that_mixture_meV_per_atom": 29}, "structure": {"cell": {"a": 3.82, "c": 3.645}, "sites": [["W", "1a", 0, 0, 0], ["Ni", "1c", 0.5, 0.5, 0], ["Ru", "2e", 0, 0.5, 0.5]], "relaxed_in": "r²SCAN", "before_relaxation": {"source": "a calculated one from the Alexandria database", "space_group": "P4/mmm", "cell": {"a": 3.852, "c": 3.692}, "sites": [["W", "1a", 0, 0, 0], ["Ni", "1c", 0.5, 0.5, 0], ["Ru", "2e", 0, 0.5, 0.5]]}}, "notes_on_the_results": {"notes": ["No lower state came from starting with parallel or opposed spins."]}, "run_times": {"relaxation_and_ground_state": ["The learned potential PET-OMat, first guess at the structure, which DFT may not use (4 atoms): 10 s on 4 vCPUs (AMD EPYC).", "r²SCAN single point, 11 runs: from 3 s (4 atoms, 600 k-points, light settings) to 17 s (8 atoms, 300 k-points, spin-polarised, light settings) on 4 vCPUs (AMD EPYC), summing to 90 s.", "r²SCAN relaxation (4 atoms, 686 k-points, 6 steps): 7 s on 4 vCPUs (AMD EPYC).", "r²SCAN relaxation (4 atoms, 3,744 k-points, 5 steps): 7 s on 16 vCPUs (AMD EPYC).", "r²SCAN single point with band energies (4 atoms, 800 k-points, bands at 356 k-points): 10 s on 4 vCPUs (AMD EPYC).", "r²SCAN single point with density of states (4 atoms, 2,662 k-points): 19 s on 4 vCPUs (Intel Xeon).", "r²SCAN+SOC single point with density of states (4 atoms, 2,662 k-points): 23 s on 16 vCPUs (Intel Xeon).", "Together these used 17 vCPU-minutes."]}}